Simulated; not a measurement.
{"formula": "ErNi9In2", "space_group": "P4/mbm", "property": "magnetic moments under pressure", "method": {"name": "r²SCAN, from cells of slightly less and more volume with the shape and atoms relaxed, at 0 K", "program": "our DFT code", "known_error": "In our tests of r²SCAN on three strongly magnetic metals, the net moment's fall with pressure was within 12% of the measured one in two of them, but three times too small in YFe₂, and in 29 crystals whose d ln m/d ln V was 1 or more, another meta-GGA found no magnetic order in half, and typically differed by a factor of two in the rest; none of those tests used our PAW files with 4f in the core."}, "notes": ["The remaining notes are on the crystal's structure and ground state.", "Er is calculated as trivalent, with its 4f electrons held in the core, so their moment and levels are left out. Its PAW file is pslibrary's, regenerated with an added f projector that was set by agreement with VASP.", "r²SCAN can give a metal moments that are too large, or that the real one lacks, and can choose the wrong order."], "values": {"log_moment_slope_with_log_volume": 1.89, "hydrostatic_bulk_modulus_GPa": 159}, "structure": {"cell": {"a": 8.126, "c": 4.827}, "sites": [["Er", "2a", 0, 0, 0], ["Ni", "2c", 0, 0.5, 0.5], ["Ni", "8j", 0.0637, 0.2054, 0.5], ["Ni", "8k", 0.1764, 0.6764, 0.2516], ["In", "4g", 0.3751, 0.8751, 0]], "relaxed_in": "r²SCAN", "starting_structure": "a calculated one from the Materials Project"}, "ground_state": {"method": "r²SCAN", "program": "our DFT code", "energy_above_hull_meV_per_atom": 17, "magnetic_order_without_4f_moments": "antiferromagnetic"}, "notes_on_the_results": {"notes": ["With 2% less and more volume (steps of 0.02 in ln V), and the shape and atoms relaxed, in the same magnetic order, the pressure changes by +3.32 and −3.02 GPa, which is a bulk modulus of 159 GPa. Each 1% of volume changes a by 0.31% and c by 0.39%.", "The integral of the spin density's size, which is 0.48 μB per atom, changes by −3.90% when squeezed and by +3.66% when stretched, so d ln m/d ln V is 1.89."]}, "run_times": {"this_property": ["Our DFT code, r²SCAN relaxation in a fixed cell, 5 runs (48 atoms, 150 k-points, spin-polarised): from 2.0 min (2 steps) to 9.5 min (4 steps) on 16 vCPUs, summing to 31 min."]}}